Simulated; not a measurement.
{"formula": "YPd2Ga2", "space_group": "I4/mmm", "property": "electric field gradients and quadrupole couplings", "method": {"name": "r²SCAN", "program": "our DFT code", "known_error": "In our tests on 74 crystals, 83 quadrupole couplings of various elements lay typically 10% from the measured ones, and within 25% four times in five, though small ones can be far off."}, "notes": ["The gradients are for atoms at rest. Vzz is the tensor's principal value of largest size. A coupling is the size of eQVzz/h, for the isotope's tabulated quadrupole moment Q (Stone, IAEA, INDC(NDS)-0833, 2021).", "The gradient at Pd is what is left of large parts that cancel. In our repeats of gradients over 0.3 × 10²¹ V/m² that passed our other checks, our DFT code's and VASP's sizes differed by over a quarter at 3 of 36 sites of Pd and 12 of 55 of Pt."], "caution": "Some of these results are doubtful; see the notes after them.", "values": {"sites": {"Y": {"Vzz_1e21_V_per_m2": 7.45, "asymmetry": 0.0}, "Pd": {"Vzz_1e21_V_per_m2": -2.73, "asymmetry": 0.0, "isotope": "105Pd", "quadrupole_coupling_size_MHz": 43.5, "highest_NQR_line_MHz": 13.0}, "Ga": {"Vzz_1e21_V_per_m2": -2.69, "asymmetry": 0.0, "Vzz_axis": "along c", "isotope": "69Ga", "quadrupole_coupling_size_MHz": 11.1, "highest_NQR_line_MHz": 5.57}}}, "structure": {"cell": {"a": 4.131, "c": 10.904}, "sites": [["Y", "2a", 0, 0, 0], ["Pd", "4e", 0, 0, 0.3799], ["Ga", "4d", 0, 0.5, 0.25]], "relaxed_in": "r²SCAN", "starting_structure": "a calculated one from the Alexandria database"}, "ground_state": {"method": "r²SCAN", "program": "our DFT code", "energy_above_hull_meV_per_atom": 97, "magnetic_order": "none"}, "notes_on_the_results": {"notes": ["By Löwdin's projections, Ga's p orbital along the axis of Vzz holds 0.88 electrons, and the two across it 0.71 each on average. These counts move charge from anions to cations, so they compare only between sites with like neighbours, and to about 0.03 electron. In our tests an imbalance of under 0.2 electron followed the gradient poorly.", "At Y and Pd, a coarser mesh of k-points may change the gradient by up to a quarter, or by 0.04 × 10²¹ V/m² where it is small.", "The remaining notes are on the crystal's structure and ground state.", "Another structure of this formula, one built by analogy with a form of CePd₂Ga₂, in space group P4/nmm, lies 79 meV per atom below the crystal."]}, "run_times": {"this_property": ["Our DFT code, r²SCAN single point with electric field gradients, 2 runs (5 atoms): 18 s (2,048 k-points) and 31 s (4,608 k-points) on 4 vCPUs (AMD EPYC).", "Our DFT code, r²SCAN single point (5 atoms, 864 k-points): 11 s on 4 vCPUs (AMD EPYC).", "Together these used 4.0 vCPU-minutes."]}}